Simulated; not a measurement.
{"material": "amorphous SiO₂/largely crystalline HfO₂ with an oxide layer of 50% Ca and 50% Mg, at 10.9×10¹⁴ cations/cm²", "family": "thinner and thicker dipole layers between amorphous silica and largely crystalline hafnia", "design": {"dopant": "Ca", "codopant": "Mg", "share": 50, "cations": 12}, "added_cations_1e14_per_cm2": {"Ca": 5.44, "Mg": 5.44}, "method": "Learned potentials made this structure. NEP89 quenched the two films, and PET-MAD relaxed them, and then, with every mass set to 25 u, melted the middle of the stack at 5000 K, held it at 3200 K for 4.5 ps, cooled it to 1400 K in 9 ps and then to 100 K, and relaxed it. r²SCAN at 500 eV (PAW, Γ point, dipole correction) then relaxed it for up to 12 steps, towards 0.12 eV/Å. Atoms tagged 0 stayed where the potentials put them, and those tagged 2 moved as one body. The undoped stacks' and crystalline oxides' values were calculated beforehand in the DFT code, with the same PAW files. A threshold shift is the vacuum step of a blank, which is the same stack with a layer of HfO₂, less this stack's. The blank's layer has as many cations as this one. What HSE06 adds to the blank is taken from a blank with eight. No cell was tested for whether bonds still join the silica to the hafnia.", "check_against_measurements": "At this dose the method failed its check. With La, Al and Y, mean shifts from the blank were 0.37 V off, where predicting no shift gives 0.29, though the three came out in the measured order. From the stack with no layer, which wasn't the check's zero, they were 0.20 V off. The measured values were interpolated or scaled from other doses, and the other elements and quantities are unchecked at this one. No measured shift was compared for Ca. Measured with Mg alone, in other stacks: −0.2 V (Ritzenthaler et al., ICICDT 2015) and −0.5 V (Sato et al., VLSI Symposium 2008), both at unknown doses.", "limits": "There is no silicon channel, gate metal or fixed charge, and the layer was put at the interface by hand. The potentials have no explicit long-range electrostatics. PET-MAD's energies favour large dipoles more than r²SCAN's do, so it probably exaggerates differences between layers. The slab's free faces can set its gap. The melt's height is fixed by an assumed volume for each oxide, which the added thickness mostly repeats.", "note": "This is one small glass. Its step scatters from glass to glass by 0.6 to 1.2 V, depending on the layer, so only the mean of many is a prediction. A state's shares are as the DFT code divides it among the atoms, and another division would give other shares.", "zero_of_the_shifts": "The blank only adds HfO₂ to HfO₂, which should shift nothing, yet its vacuum step lies 0.41 ± 0.05 V from that of the stack with no layer, for an unknown cause. So the zero of these shifts is unsure by about that much, and those from the blank were mostly more negative than the measured ones.", "threshold_shift_of_all_cells_V": {"mean": -1.0, "standard_error": 0.08, "cells": 127, "mean_from_the_stack_with_no_layer": -0.579}, "r2SCAN": {"vacuum_step_hafnia_less_silica_eV": -0.193, "slab_gap_eV": 3.756, "highest_filled_state_shares": {"O": 0.95, "Si": 0.0, "Hf": 0.04, "Ca": 0.0, "Mg": 0.0}, "lowest_empty_state_shares": {"O": 0.62, "Si": 0.14, "Hf": 0.11, "Ca": 0.07, "Mg": 0.06}, "threshold_shift_V": -0.95, "largest_force_left_eV_per_angstrom": 0.106, "dopants": {"Ca": {"effective_coordination_number": 4.76, "oxygen_bond_angstrom": 2.331, "share_of_its_oxygens_on_Si": 0.64, "share_of_its_oxygens_on_Hf": 0.43}, "Mg": {"effective_coordination_number": 4.14, "oxygen_bond_angstrom": 2.018, "share_of_its_oxygens_on_Si": 0.52, "share_of_its_oxygens_on_Hf": 0.57}}, "Si_O_Si_bridges": 40, "oxygens_on_one_Si": 16, "O_O_bonds": 0}, "structure_from_the_learned_potentials": {"cell_angstrom": [10.5, 10.5, 29.0], "elements": "O O O O O O Si O Si Si Si O O O O O Si Si Si O O O O O O Si Si Si O O O Si O O O O Si O O O O Si O O O O Si Si O O Si Si O O Si O O O O O Si Si Si Si O O O Si O O O Si O O Hf O O Hf O Hf O O O Hf O Hf O O O O Hf O Hf Hf Hf Hf O O O O O O Hf O O O Hf O Hf O O O O Hf O O Hf Hf O O O Hf O O Hf O Hf O O O Hf Hf O O O Hf Hf O O O O Hf O O O Ca O Mg O O Ca O O Mg O Ca Mg Mg Mg O O Ca O Ca O O Ca Mg", "tags": "101110011011010001010010011000100001011110010000100011110011111001010101211122122221221112212111211211222111121122221212211221122111221221112221111111111111111111111111", "positions_angstrom": [[7.988, 2.78, 9.499], [5.072, 6.774, 6.35], [5.13, 3.868, 9.955], [7.975, 4.366, 11.476], [0.369, 4.088, 15.653], [7.881, 7.636, 6.012], [1.552, 8.604, 6.355], [7.22, 7.85, 10.657], [4.22, 5.175, 9.63], [4.148, 9.952, 6.187], [7.069, 0.866, 11.574], [5.106, 6.539, 9.846], [2.979, 3.093, 6.257], [3.372, 2.555, 11.534], [3.766, 5.393, 8.079], [9.77, 1.144, 8.444], [4.413, 2.364, 6.488], [6.426, 8.34, 11.992], [8.202, 1.289, 8.848], [3.096, 5.205, 10.758], [1.189, 4.68, 7.839], [5.832, 3.13, 6.18], [4.854, 8.133, 11.994], [2.469, 7.542, 7.219], [9.342, 5.638, 5.291], [1.376, 7.945, 13.673], [3.089, 0.94, 11.684], [9.357, 4.074, 5.738], [6.7, 7.83, 8.204], [0.802, 9.751, 7.218], [1.019, 6.548, 9.783], [0.252, 5.694, 8.7], [4.373, 0.968, 5.64], [9.897, 6.681, 7.699], [2.63, 5.498, 5.756], [7.438, 5.525, 9.247], [3.447, 0.871, 8.641], [7.932, 1.836, 12.601], [0.543, 9.858, 9.852], [5.153, 4.211, 12.634], [2.537, 6.872, 13.341], [7.42, 2.819, 6.46], [1.883, 1.278, 8.458], [10.044, 3.15, 12.785], [0.444, 3.66, 5.65], [4.423, 2.023, 8.077], [1.805, 4.212, 6.382], [0.62, 0.262, 8.458], [6.834, 9.928, 12.3], [3.784, 10.035, 7.78], [9.432, 7.019, 6.159], [6.34, 7.835, 6.626], [3.594, 0.229, 13.012], [9.866, 4.602, 9.611], [6.645, 6.904, 9.498], [10.384, 7.43, 14.009], [8.34, 2.939, 5.052], [7.462, 1.465, 7.393], [1.97, 4.045, 13.39], [3.592, 0.374, 10.203], [4.908, 3.176, 11.426], [8.293, 4.307, 9.872], [1.537, 3.352, 14.765], [3.541, 6.37, 6.805], [8.438, 3.956, 7.136], [7.665, 0.397, 10.083], [2.795, 9.296, 5.482], [8.486, 3.445, 12.735], [5.598, 9.187, 6.062], [9.704, 10.036, 12.345], [0.24, 7.899, 5.616], [0.549, 10.023, 11.483], [7.832, 3.136, 21.93], [1.341, 1.731, 14.758], [3.266, 6.601, 19.523], [8.592, 9.593, 15.134], [7.832, 10.137, 21.93], [3.994, 1.382, 22.427], [2.794, 3.818, 15.755], [1.328, 6.632, 23.522], [7.876, 1.384, 23.887], [10.36, 6.634, 22.128], [10.36, 3.133, 22.13], [5.286, 3.658, 19.214], [2.623, 4.882, 23.898], [1.329, 3.132, 23.523], [8.424, 6.965, 18.445], [2.958, 6.476, 17.411], [8.81, 1.173, 20.194], [7.876, 4.884, 23.885], [6.583, 3.131, 23.517], [9.47, 8.191, 20.37], [9.246, 4.883, 22.414], [2.046, 2.822, 19.813], [10.253, 6.548, 19.438], [5.011, 9.994, 17.177], [0.182, 1.382, 23.943], [1.581, 5.333, 19.448], [0.316, 6.32, 17.279], [5.436, 1.381, 23.948], [3.301, 3.275, 18.304], [5.026, 10.44, 19.085], [1.329, 10.131, 23.523], [0.182, 4.883, 23.944], [2.582, 6.635, 21.941], [6.651, 8.652, 20.195], [1.571, 4.619, 17.375], [9.333, 4.981, 20.285], [5.598, 6.269, 16.646], [10.358, 10.132, 22.131], [7.213, 9.954, 17.806], [4.332, 0.949, 16.014], [5.107, 10.132, 22.135], [6.583, 6.631, 23.516], [2.623, 1.385, 23.899], [5.436, 8.381, 23.948], [7.084, 6.784, 19.89], [9.246, 1.382, 22.415], [3.753, 1.596, 20.369], [2.581, 3.136, 21.94], [7.833, 6.636, 21.93], [1.57, 8.104, 17.184], [5.201, 8.316, 16.211], [2.624, 8.384, 23.897], [3.995, 8.382, 22.425], [3.785, 8.369, 20.364], [8.336, 8.609, 16.804], [5.436, 4.882, 23.948], [7.875, 8.383, 23.884], [4.955, 5.967, 14.736], [3.134, 10.21, 19.775], [6.987, 0.072, 19.866], [0.182, 8.381, 23.945], [5.107, 3.132, 22.135], [5.31, 6.676, 18.68], [6.583, 10.131, 23.517], [9.246, 8.382, 22.414], [5.523, 4.232, 17.228], [3.988, 4.842, 20.333], [6.479, 2.089, 19.411], [5.107, 6.631, 22.133], [3.994, 4.882, 22.426], [2.581, 10.138, 21.941], [6.771, 4.738, 19.842], [1.41, 8.798, 12.197], [4.316, 8.171, 14.128], [7.15, 7.477, 13.18], [6.469, 5.516, 13.478], [1.474, 7.974, 19.195], [1.994, 8.877, 14.942], [10.276, 10.071, 19.494], [1.424, 0.903, 11.688], [10.246, 9.005, 17.352], [4.233, 2.863, 16.544], [7.936, 4.289, 14.002], [9.361, 5.637, 15.278], [8.159, 3.206, 19.98], [8.809, 8.599, 13.491], [2.784, 0.438, 14.774], [7.476, 6.801, 16.093], [5.762, 1.785, 11.37], [1.236, 3.913, 11.329], [3.022, 9.546, 17.705], [2.787, 7.446, 10.848], [1.492, 0.894, 19.572], [0.669, 3.218, 18.395], [9.741, 1.057, 14.052], [3.547, 5.135, 13.556]]}, "structure_after_r2SCAN": {"cell_angstrom": [10.5, 10.5, 29.0], "elements": "O O O O O O Si O Si Si Si O O O O O Si Si Si O O O O O O Si Si Si O O O Si O O O O Si O O O O Si O O O O Si Si O O Si Si O O Si O O O O O Si Si Si Si O O O Si O O O Si O O Hf O O Hf O Hf O O O Hf O Hf O O O O Hf O Hf Hf Hf Hf O O O O O O Hf O O O Hf O Hf O O O O Hf O O Hf Hf O O O Hf O O Hf O Hf O O O Hf Hf O O O Hf Hf O O O O Hf O O O Ca O Mg O O Ca O O Mg O Ca Mg Mg Mg O O Ca O Ca O O Ca Mg", "tags": "101110011011010001010010011000100001011110010000100011110011111001010101211122122221221112212111211211222111121122221212211221122111221221112221111111111111111111111111", "positions_angstrom": [[8.001, 2.788, 9.485], [5.072, 6.774, 6.35], [5.171, 3.886, 9.953], [7.979, 4.408, 11.452], [0.595, 4.453, 15.546], [7.881, 7.636, 6.012], [1.552, 8.604, 6.355], [7.317, 7.88, 10.595], [4.267, 5.192, 9.618], [4.148, 9.952, 6.187], [7.123, 0.933, 11.594], [5.154, 6.547, 9.832], [2.979, 3.093, 6.257], [3.418, 2.609, 11.531], [3.766, 5.393, 8.079], [9.77, 1.144, 8.444], [4.413, 2.364, 6.488], [6.531, 8.396, 11.927], [8.202, 1.289, 8.848], [3.133, 5.245, 10.717], [1.189, 4.68, 7.839], [5.832, 3.13, 6.18], [4.959, 8.204, 11.876], [2.469, 7.542, 7.219], [9.342, 5.638, 5.291], [1.458, 8.101, 13.611], [3.139, 1.001, 11.669], [9.357, 4.074, 5.738], [6.7, 7.83, 8.204], [0.802, 9.751, 7.218], [1.02, 6.534, 9.789], [0.252, 5.694, 8.7], [4.373, 0.968, 5.64], [9.897, 6.681, 7.699], [2.63, 5.498, 5.756], [7.46, 5.526, 9.201], [3.447, 0.871, 8.641], [7.996, 1.912, 12.593], [0.596, 9.852, 9.815], [5.196, 4.289, 12.637], [2.634, 7.043, 13.312], [7.42, 2.819, 6.46], [1.883, 1.278, 8.458], [10.102, 3.239, 12.708], [0.444, 3.66, 5.65], [4.423, 2.023, 8.077], [1.805, 4.212, 6.382], [0.62, 0.262, 8.458], [6.899, 9.982, 12.294], [3.784, 10.035, 7.78], [9.432, 7.019, 6.159], [6.34, 7.835, 6.626], [3.668, 0.304, 12.996], [9.868, 4.598, 9.582], [6.69, 6.908, 9.493], [10.464, 7.606, 13.935], [8.34, 2.939, 5.052], [7.462, 1.465, 7.393], [2.014, 4.294, 13.213], [3.624, 0.404, 10.198], [4.949, 3.233, 11.448], [8.3, 4.315, 9.856], [1.688, 3.66, 14.636], [3.541, 6.37, 6.805], [8.438, 3.956, 7.136], [7.663, 0.424, 10.089], [2.795, 9.296, 5.482], [8.541, 3.525, 12.722], [5.598, 9.187, 6.062], [9.748, 10.142, 12.232], [0.24, 7.899, 5.616], [0.607, 10.086, 11.425], [8.257, 3.739, 21.618], [1.547, 2.039, 14.716], [3.616, 7.172, 19.285], [8.831, 9.906, 14.934], [8.256, 10.74, 21.618], [4.418, 1.986, 22.115], [3.05, 4.242, 15.448], [1.753, 7.235, 23.21], [8.301, 1.988, 23.575], [10.785, 7.237, 21.816], [10.784, 3.736, 21.818], [5.601, 4.102, 19.006], [3.048, 5.485, 23.586], [1.753, 3.735, 23.21], [8.773, 7.483, 18.239], [3.318, 6.973, 17.137], [9.22, 1.757, 19.882], [8.3, 5.487, 23.573], [7.008, 3.734, 23.205], [9.902, 8.827, 20.066], [9.67, 5.486, 22.102], [2.4, 3.433, 19.574], [10.626, 7.13, 19.21], [5.41, 10.503, 16.865], [0.607, 1.985, 23.631], [1.946, 5.864, 19.213], [0.646, 6.825, 17.053], [5.861, 1.984, 23.636], [3.588, 3.858, 18.009], [5.42, 11.003, 18.754], [1.754, 10.734, 23.211], [0.606, 5.486, 23.632], [3.007, 7.238, 21.629], [7.034, 9.195, 19.923], [1.885, 5.123, 17.156], [9.686, 5.556, 20.002], [5.813, 6.751, 16.452], [10.783, 10.735, 21.819], [7.575, 10.456, 17.515], [4.697, 1.479, 15.764], [5.531, 10.735, 21.823], [7.007, 7.234, 23.204], [3.048, 1.988, 23.587], [5.86, 8.984, 23.636], [7.389, 7.3, 19.649], [9.671, 1.986, 22.103], [4.208, 2.258, 20.026], [3.006, 3.74, 21.627], [8.258, 7.239, 21.618], [1.899, 8.585, 16.943], [5.435, 8.799, 15.92], [3.048, 8.987, 23.584], [4.42, 8.985, 22.113], [4.163, 8.975, 20.055], [8.675, 9.011, 16.659], [5.86, 5.485, 23.636], [8.3, 8.986, 23.572], [5.121, 6.278, 14.598], [3.556, 10.816, 19.454], [7.388, 0.617, 19.58], [0.606, 8.984, 23.632], [5.532, 3.735, 21.823], [5.634, 7.253, 18.451], [7.008, 10.734, 23.205], [9.671, 8.985, 22.102], [5.843, 4.716, 17.028], [4.353, 5.401, 20.045], [6.89, 2.603, 19.132], [5.532, 7.234, 21.821], [4.418, 5.485, 22.114], [3.006, 10.741, 21.628], [7.076, 5.252, 19.569], [1.488, 8.885, 12.116], [4.371, 8.474, 13.963], [7.29, 7.544, 13.084], [6.562, 5.625, 13.385], [1.865, 8.479, 18.945], [2.087, 9.117, 14.798], [10.682, 10.701, 19.184], [1.474, 0.966, 11.653], [10.582, 9.504, 17.132], [4.562, 3.396, 16.278], [8.024, 4.406, 13.976], [9.46, 5.886, 15.217], [8.536, 3.777, 19.664], [8.874, 8.748, 13.404], [3.034, 0.801, 14.792], [7.702, 7.228, 15.945], [5.802, 1.839, 11.404], [1.267, 4.009, 11.239], [3.351, 10.116, 17.373], [2.831, 7.464, 10.833], [1.917, 1.486, 19.319], [0.96, 3.776, 18.211], [9.984, 1.185, 13.947], [3.637, 5.31, 13.631]]}, "run_times": ["melt and quench of 2 cells with the learned potential PET-MAD, 64 runs (168 atoms): 3,122 to 6,261 s each on 4 vCPUs (AMD EPYC, Intel Xeon).", "r²SCAN relaxation, 127 runs (168 atoms): 114 to 1,164 s each on 16 vCPUs (AMD EPYC, Intel Xeon).", "HSE06 single point, 4 runs (168 atoms): 612 to 856 s each on 16 vCPUs (AMD EPYC, Intel Xeon)."]}